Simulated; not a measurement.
{"formula": "AgScZrSe4", "space_group": "Imma", "property": "band gap under pressure", "method": {"name": "r²SCAN+rVV10, from cells of slightly less and more volume with the shape and atoms relaxed, at 0 K", "program": "dft", "known_error": "In our tests of r²SCAN on nine mostly stiff crystals without moments, the gap's dE/d ln V was on average 1.0 eV from the measured one and its dE/dP 7 meV per GPa, though a soft crystal's error per GPa can be many times that."}, "notes": ["The remaining notes are on the crystal's structure and ground state.", "r²SCAN+rVV10 puts Cu's and Ag's filled d levels too high, so such a compound's gap is typically 0.6 to 1.1 eV too narrow, and can close."], "values": {"gap_slope_with_pressure_meV_per_GPa": -38.7, "gap_slope_with_log_volume_eV": 2.63, "least_direct_gap_slope_with_log_volume_eV": 2.63, "hydrostatic_bulk_modulus_GPa": 67.8}, "structure": {"cell": {"a": 7.889, "b": 7.914, "c": 11.181}, "sites": [["Ag", "4e", 0, 0.25, 0.6204], ["Sc", "4a", 0, 0, 0], ["Zr", "4c", 0.25, 0.25, 0.25], ["Se", "8h", 0, 0.0162, 0.2434], ["Se", "8i", 0.2318, 0.25, 0.0106]], "relaxed_in": "r²SCAN+rVV10", "starting_structure": "a calculated one from the Alexandria database"}, "ground_state": {"method": "r²SCAN+rVV10", "program": "dft", "energy_above_hull_meV_per_atom": 6, "band_gap_eV": 0.47, "magnetic_order": "none"}, "notes_on_the_results": {"notes": ["With 2% less and more volume (steps of 0.02 in ln V), and the shape and atoms relaxed, the pressure changes by +1.42 and −1.29 GPa, which is a bulk modulus of 67.8 GPa. Each 1% of volume changes a by 0.30%, b by 0.36% and c by 0.34%.", "The r²SCAN+rVV10 gap changes by −53 meV when squeezed and by +52 meV when stretched, so dE/d ln V is 2.63 eV and dE/dP is −38.7 meV per GPa.", "The gap stays direct, so the least direct gap has nearly the same slope."]}, "run_times": {"this_property": ["r²SCAN+rVV10 relaxation in a fixed cell, 8 runs (14 atoms, 5×5×5 k-mesh): from 10 s to 23 s (both of those: 2 steps) on 16 vCPUs, summing to 2.2 min.", "r²SCAN+rVV10 single point with band energies, 3 runs (14 atoms, 4×4×4 k-mesh, bands at 40 k-points): 6 to 8 s each on 16 vCPUs (AMD EPYC), summing to 21 s.", "Together these used 42 vCPU-minutes."]}}